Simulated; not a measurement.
{"formula": "SrCoO3", "space_group": "C222_1", "property": "band gap", "method": {"name": "HSE06, without phonons or spin–orbit coupling", "program": "dft", "known_error": "In our tests on 44 magnetic insulators of 3d metals, HSE06 missed the measured gap, mostly an edge of absorption, by 0.7 eV on average, and was usually too wide."}, "notes": ["HSE06's band edges were sought on its k-mesh, at points where the ground state's bands lie at or near their edges, and where its own levels pointed to a narrower gap. So a place that symmetry doesn't fix is usually taken from those bands, and is only rough.", "Coordinates of k are in the reciprocal axes of the conventional cell.", "The remaining notes are on the crystal's structure and ground state.", "r²SCAN+U can choose the wrong magnetic order, or give one to a crystal that really has none."], "caution": "The crystal's structure or ground state is in some doubt; see the notes after the results.", "structure": {"cell": {"a": 5.452, "b": 9.316, "c": 8.989}, "sites": [["Sr", "4a", 0.0226, 0, 0], ["Sr", "4b", 0, 0.3355, 0.25], ["Co", "8c", 0.0158, 0.3342, 0.8874], ["O", "4a", 0.5527, 0, 0], ["O", "4b", 0, 0.8161, 0.25], ["O", "8c", 0.1917, 0.2461, 0.4836], ["O", "8c", 0.2251, 0.4085, 0.7372]], "relaxed_in": "r²SCAN+U (U = 2.3 eV on Co)", "starting_structure": "a calculated one from the Open Quantum Materials Database"}, "values": {"band_gap_eV": 2.23, "gap_type": "indirect", "valence_top_at": "Γ", "conduction_bottom_at": "near k = (0.65, 0.02, 0.01)", "least_direct_gap_eV": 2.31, "least_direct_gap_at": "Γ", "sizes_of_the_largest_moments_within_atomic_spheres_μB": {"Co": 0.97}}, "measured": ["Measured on SrCoO3 (cubic perovskite, Pm-3m): ordered moment 2.1 μB (polycrystal, for Co, electrochemical synthesis)."], "ground_state": {"method": "r²SCAN+U", "program": "dft", "energy_above_hull_meV_per_atom": 39, "band_gap_eV": 1.15, "magnetic_order": "antiferromagnetic"}, "notes_on_the_results": {"notes": ["The remaining notes are on the crystal's structure and ground state.", "Another structure of this formula, one built by analogy with a form of BaSr₃Co₄O₁₂, in space group Pnma, lies 36 meV per atom below the crystal."]}, "run_times": {"this_property": ["HSE06 single point with band energies (20 atoms, 32 k-points, bands at 3 k-points, spin-polarised): 70 s on 16 vCPUs (AMD EPYC)."]}}